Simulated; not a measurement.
{"formula": "Y(SeO3)F", "space_group": "P2_1/m", "property": "vacancy", "of": {"defect": "F vacancy", "charge": 0}, "method": {"name": "r²SCAN supercell, relaxed in a fixed cell", "program": "dft", "known_error": "In 25 pure metals the vacancy's energy was 0.3 eV from the measured one on average and up to 1.1 eV off, and five vacancies other than O's in compounds with a gap were 0.2 to 1.1 eV too low; no alloy or metallic compound was checked, and of magnetic compounds only two oxides, whose O vacancies were 0.3 and 0.9 eV too high."}, "notes": ["It is in a supercell of 72 atoms that repeats every 10.8 Å.", "In the compound the chemical potential of F is at most its element's, and wherever it is lower, the vacancy costs less by as much.", "Only the neutral defect was calculated, though in a crystal with a gap a charged one may cost less.", "The remaining notes are on the crystal's structure and ground state.", "A real form can lie above another if it is made at high pressure or temperature. DFT can also misrank two forms, as r²SCAN puts rutile above anatase, and hcp Co above bcc.", "The gap in r²SCAN is typically 20 to 30% too narrow, by our tests."], "caution": "The crystal's structure or ground state is in some doubt; see the notes after the results.", "values": {"formation_energy_with_its_atom_put_in_its_element_eV": 6.83, "the_same_with_no_atom_moved_eV": 6.84, "element_as": "F₂ molecules", "change_of_net_moment_muB": 1.0}, "structure": {"cell": {"a": 4.387, "b": 7.013, "c": 6.562, "beta": 95.62}, "sites": [["Y", "2e", 0.0397, 0.25, 0.1326], ["Se", "2e", 0.8175, 0.25, 0.6486], ["O", "2e", 0.0777, 0.25, 0.4796], ["O", "4f", 0.0564, 0.574, 0.1806], ["F", "2e", 0.5392, 0.25, 0.1412]], "relaxed_in": "r²SCAN", "starting_structure": "a calculated one from the Materials Project"}, "ground_state": {"method": "r²SCAN", "program": "dft", "energy_above_hull_meV_per_atom": 11, "magnetic_order": "none"}, "notes_on_the_results": {"notes": ["Relaxing moves the nearest atoms: 2 Y by 0.01 Å inwards.", "The crystal's gap in r²SCAN is 4.46 eV, and the vacancy leaves 1.0 electrons in it, about 3.3 eV above the valence band.", "A learned potential (PET-OMat) gave DFT its first guess, and found no other low minimum by pushing the atoms around this vacancy.", "The remaining notes are on the crystal's structure and ground state.", "Another structure of this formula, one from the Materials Project in space group P2_1/c, lies 7 meV per atom below the crystal."]}, "run_times": {"this_property": ["The learned potential PET-OMat, relaxations of a supercell with a vacancy (71 atoms, 1 defect position): 2.1 min on 16 vCPUs (AMD EPYC).", "r²SCAN relaxation in a fixed cell, 3 runs (9 k-points): from 27 s (72 atoms, 4 steps) to 53 s (71 atoms, 10 steps) on 16 vCPUs (AMD EPYC), summing to 2.2 min.", "r²SCAN single point, 4 runs (71 atoms, spin-polarised): from 31 s (9 k-points) to 41 s (16 k-points) on 16 vCPUs (AMD EPYC), summing to 2.3 min.", "r²SCAN single point, 2 runs (12 atoms): 8 s (54 k-points) and 11 s (96 k-points) on 4 vCPUs (AMD EPYC).", "Together these used 1.8 vCPU-hours.", "Its runs, timed or not, include those on the perfect crystal, but not any shared ones behind its element's energy."]}}